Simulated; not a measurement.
{"series": "Core levels of the products of the adsorption of iPrOH on the bare nonpolar faces of hexagonal semiconductors", "what_changes": "the compound", "about": "These values are gathered from the members' own records, and the series may have further members that aren't given here. A pair of members is compared in the methods that have both. The methods disagree on it if two put it in opposite orders, each by more than any stated margin, and it's otherwise too close to tell if one is within that margin. Signs are counted likewise. A percentage is null where the mean size is within the margin. Agreement between methods doesn't show that they're right.", "quantities": [{"quantity": "O 1s binding energy from the clean face's vacuum level, in eV", "methods_and_checks": ["Plane-wave PAW DFT in VASP 6.6.1, as the difference of total energies with and without a core hole, corrected on a surface for the hole's periodic images. Each functional takes the same structure, which r²SCAN+rVV10 in our DFT code relaxed, mostly from a learned potential's proposal. Each element's binding energies are tied to one measured line, so the functionals' agreement on their size shows little, and it's their changes between members that test them. The runs have a frozen core, and on our test molecules r²SCAN's 2p shifts of Al, Si, P and S were on average 6 to 7% larger than all-electron PySCF's, by up to 0.6 eV, and some metals' were off by as large a share or more. A small shift whose initial- and final-state parts nearly cancel can be off by a larger one. A member with unlike atoms of an element gives the sort that its note names. Unless the quantity names an element, that atom can be of another element from one member to the next, as the one that binds comes first. Outside metals each face has its own zero, its vacuum level, so a change of binding energy between faces includes that of their potentials, and spectra wouldn't show it as it stands. Members can differ in their site and coverage, and their own records have the known errors."], "members": [{"member": "bare AlN(10-10)", "note": "1s of O in C3H7O, bonded to C, and to Al of the surface; its sort is unchecked against measurements", "r²SCAN": 535.43, "HSE06": 535.33, "PBEsol": 535.56}, {"member": "bare GaN(10-10)", "note": "1s of O in C3H7O, bonded to C, and to Ga of the surface; its sort is unchecked against measurements", "r²SCAN": 535.26, "HSE06": 535.17, "PBEsol": 535.43}], "agreement": {"margin": 0.1, "all methods": {"on_each_member's_sign": {"agree": 2, "disagree": 0}, "on_each_pair's_order": {"agree": 1, "disagree": 0}}, "HSE06 against r²SCAN": {"on_each_member's_sign": {"agree": 2, "disagree": 0}, "on_each_pair's_order": {"agree": 1, "disagree": 0}, "mean_difference": -0.095, "mean_absolute_difference_as_percent_of_the_mean_size": 0.0, "mean_absolute_difference_in_changes_between_members_as_percent_of_their_mean_size": 5.9}, "PBEsol against r²SCAN": {"on_each_member's_sign": {"agree": 2, "disagree": 0}, "on_each_pair's_order": {"agree": 1, "disagree": 0}, "mean_difference": 0.15, "mean_absolute_difference_as_percent_of_the_mean_size": 0.0, "mean_absolute_difference_in_changes_between_members_as_percent_of_their_mean_size": 23.5}}}, {"quantity": "shift from free iPrOH's O bonded to H and C, in eV", "methods_and_checks": ["Plane-wave PAW DFT in VASP 6.6.1, as the difference of total energies with and without a core hole, corrected on a surface for the hole's periodic images. Each functional takes the same structure, which r²SCAN+rVV10 in our DFT code relaxed, mostly from a learned potential's proposal. Each element's binding energies are tied to one measured line, so the functionals' agreement on their size shows little, and it's their changes between members that test them. The runs have a frozen core, and on our test molecules r²SCAN's 2p shifts of Al, Si, P and S were on average 6 to 7% larger than all-electron PySCF's, by up to 0.6 eV, and some metals' were off by as large a share or more. A small shift whose initial- and final-state parts nearly cancel can be off by a larger one. A member with unlike atoms of an element gives the sort that its note names. Unless the quantity names an element, that atom can be of another element from one member to the next, as the one that binds comes first. Outside metals each face has its own zero, its vacuum level, so a change of binding energy between faces includes that of their potentials, and spectra wouldn't show it as it stands. Members can differ in their site and coverage, and their own records have the known errors."], "members": [{"member": "bare AlN(10-10)", "note": "1s of O in C3H7O, bonded to C, and to Al of the surface; counted from free iPrOH's O bonded to H and C; its sort is unchecked against measurements", "r²SCAN": -3.07, "HSE06": -3.16, "PBEsol": -3.0}, {"member": "bare GaN(10-10)", "note": "1s of O in C3H7O, bonded to C, and to Ga of the surface; counted from free iPrOH's O bonded to H and C; its sort is unchecked against measurements", "r²SCAN": -3.23, "HSE06": -3.32, "PBEsol": -3.13}], "agreement": {"margin": 0.1, "all methods": {"on_each_member's_sign": {"agree": 2, "disagree": 0}, "on_each_pair's_order": {"agree": 1, "disagree": 0}}, "HSE06 against r²SCAN": {"on_each_member's_sign": {"agree": 2, "disagree": 0}, "on_each_pair's_order": {"agree": 1, "disagree": 0}, "mean_difference": -0.09, "mean_absolute_difference_as_percent_of_the_mean_size": 2.9, "mean_absolute_difference_in_changes_between_members_as_percent_of_their_mean_size": 0.0}, "PBEsol against r²SCAN": {"on_each_member's_sign": {"agree": 2, "disagree": 0}, "on_each_pair's_order": {"agree": 1, "disagree": 0}, "mean_difference": 0.085, "mean_absolute_difference_as_percent_of_the_mean_size": 2.7, "mean_absolute_difference_in_changes_between_members_as_percent_of_their_mean_size": 18.8}}}, {"quantity": "C 1s binding energy from the clean face's vacuum level, in eV", "methods_and_checks": ["Plane-wave PAW DFT in VASP 6.6.1, as the difference of total energies with and without a core hole, corrected on a surface for the hole's periodic images. Each functional takes the same structure, which r²SCAN+rVV10 in our DFT code relaxed, mostly from a learned potential's proposal. Each element's binding energies are tied to one measured line, so the functionals' agreement on their size shows little, and it's their changes between members that test them. The runs have a frozen core, and on our test molecules r²SCAN's 2p shifts of Al, Si, P and S were on average 6 to 7% larger than all-electron PySCF's, by up to 0.6 eV, and some metals' were off by as large a share or more. A small shift whose initial- and final-state parts nearly cancel can be off by a larger one. A member with unlike atoms of an element gives the sort that its note names. Unless the quantity names an element, that atom can be of another element from one member to the next, as the one that binds comes first. Outside metals each face has its own zero, its vacuum level, so a change of binding energy between faces includes that of their potentials, and spectra wouldn't show it as it stands. Members can differ in their site and coverage, and their own records have the known errors."], "members": [{"member": "bare AlN(10-10)", "note": "1s of C in C3H7O, bonded to H, O and 2 C; its sort is unchecked against measurements", "r²SCAN": 290.91, "HSE06": 290.91, "PBEsol": 290.94}, {"member": "bare GaN(10-10)", "note": "1s of C in C3H7O, bonded to H, O and 2 C; its sort is unchecked against measurements", "r²SCAN": 290.55, "HSE06": 290.55, "PBEsol": 290.61}], "agreement": {"margin": 0.1, "all methods": {"on_each_member's_sign": {"agree": 2, "disagree": 0}, "on_each_pair's_order": {"agree": 1, "disagree": 0}}, "HSE06 against r²SCAN": {"on_each_member's_sign": {"agree": 2, "disagree": 0}, "on_each_pair's_order": {"agree": 1, "disagree": 0}, "mean_difference": 0.0, "mean_absolute_difference_as_percent_of_the_mean_size": 0.0, "mean_absolute_difference_in_changes_between_members_as_percent_of_their_mean_size": 0.0}, "PBEsol against r²SCAN": {"on_each_member's_sign": {"agree": 2, "disagree": 0}, "on_each_pair's_order": {"agree": 1, "disagree": 0}, "mean_difference": 0.045, "mean_absolute_difference_as_percent_of_the_mean_size": 0.0, "mean_absolute_difference_in_changes_between_members_as_percent_of_their_mean_size": 8.3}}}, {"quantity": "shift from free iPrOH's C bonded to H, O and 2 C, in eV", "methods_and_checks": ["Plane-wave PAW DFT in VASP 6.6.1, as the difference of total energies with and without a core hole, corrected on a surface for the hole's periodic images. Each functional takes the same structure, which r²SCAN+rVV10 in our DFT code relaxed, mostly from a learned potential's proposal. Each element's binding energies are tied to one measured line, so the functionals' agreement on their size shows little, and it's their changes between members that test them. The runs have a frozen core, and on our test molecules r²SCAN's 2p shifts of Al, Si, P and S were on average 6 to 7% larger than all-electron PySCF's, by up to 0.6 eV, and some metals' were off by as large a share or more. A small shift whose initial- and final-state parts nearly cancel can be off by a larger one. A member with unlike atoms of an element gives the sort that its note names. Unless the quantity names an element, that atom can be of another element from one member to the next, as the one that binds comes first. Outside metals each face has its own zero, its vacuum level, so a change of binding energy between faces includes that of their potentials, and spectra wouldn't show it as it stands. Members can differ in their site and coverage, and their own records have the known errors."], "members": [{"member": "bare AlN(10-10)", "note": "1s of C in C3H7O, bonded to H, O and 2 C; counted from free iPrOH's C bonded to H, O and 2 C; its sort is unchecked against measurements", "r²SCAN": -1.35, "HSE06": -1.39, "PBEsol": -1.37}, {"member": "bare GaN(10-10)", "note": "1s of C in C3H7O, bonded to H, O and 2 C; counted from free iPrOH's C bonded to H, O and 2 C; its sort is unchecked against measurements", "r²SCAN": -1.7, "HSE06": -1.75, "PBEsol": -1.7}], "agreement": {"margin": 0.1, "all methods": {"on_each_member's_sign": {"agree": 2, "disagree": 0}, "on_each_pair's_order": {"agree": 1, "disagree": 0}}, "HSE06 against r²SCAN": {"on_each_member's_sign": {"agree": 2, "disagree": 0}, "on_each_pair's_order": {"agree": 1, "disagree": 0}, "mean_difference": -0.045, "mean_absolute_difference_as_percent_of_the_mean_size": 3.0, "mean_absolute_difference_in_changes_between_members_as_percent_of_their_mean_size": 2.9}, "PBEsol against r²SCAN": {"on_each_member's_sign": {"agree": 2, "disagree": 0}, "on_each_pair's_order": {"agree": 1, "disagree": 0}, "mean_difference": -0.01, "mean_absolute_difference_as_percent_of_the_mean_size": 0.7, "mean_absolute_difference_in_changes_between_members_as_percent_of_their_mean_size": 5.7}}}, {"quantity": "shift from free iPrOH's C bonded to 3 H and C, in eV", "methods_and_checks": ["Plane-wave PAW DFT in VASP 6.6.1, as the difference of total energies with and without a core hole, corrected on a surface for the hole's periodic images. Each functional takes the same structure, which r²SCAN+rVV10 in our DFT code relaxed, mostly from a learned potential's proposal. Each element's binding energies are tied to one measured line, so the functionals' agreement on their size shows little, and it's their changes between members that test them. The runs have a frozen core, and on our test molecules r²SCAN's 2p shifts of Al, Si, P and S were on average 6 to 7% larger than all-electron PySCF's, by up to 0.6 eV, and some metals' were off by as large a share or more. A small shift whose initial- and final-state parts nearly cancel can be off by a larger one. A member with unlike atoms of an element gives the sort that its note names. Unless the quantity names an element, that atom can be of another element from one member to the next, as the one that binds comes first. Outside metals each face has its own zero, its vacuum level, so a change of binding energy between faces includes that of their potentials, and spectra wouldn't show it as it stands. Members can differ in their site and coverage, and their own records have the known errors."], "members": [{"member": "bare AlN(10-10)", "note": "1s of C in C3H7O, bonded to 3 H and C; the mean of 1 at -1.14 and 1 at -1.03 in r²SCAN; counted from free iPrOH's C bonded to 3 H and C (the mean of 2 such atoms, at 290.64 eV in r²SCAN, which lie from 290.56 to 290.73); its sort is unchecked against measurements", "r²SCAN": -1.08, "HSE06": -1.11, "PBEsol": -1.11}, {"member": "bare GaN(10-10)", "note": "1s of C in C3H7O, bonded to 3 H and C; the mean of 1 at -1.35 and 1 at -1.34 in r²SCAN; counted from free iPrOH's C bonded to 3 H and C (the mean of 2 such atoms, at 290.64 eV in r²SCAN, which lie from 290.56 to 290.73); its sort is unchecked against measurements", "r²SCAN": -1.34, "HSE06": -1.36, "PBEsol": -1.36}], "agreement": {"margin": 0.1, "all methods": {"on_each_member's_sign": {"agree": 2, "disagree": 0}, "on_each_pair's_order": {"agree": 1, "disagree": 0}}, "HSE06 against r²SCAN": {"on_each_member's_sign": {"agree": 2, "disagree": 0}, "on_each_pair's_order": {"agree": 1, "disagree": 0}, "mean_difference": -0.025, "mean_absolute_difference_as_percent_of_the_mean_size": 2.1, "mean_absolute_difference_in_changes_between_members_as_percent_of_their_mean_size": 3.8}, "PBEsol against r²SCAN": {"on_each_member's_sign": {"agree": 2, "disagree": 0}, "on_each_pair's_order": {"agree": 1, "disagree": 0}, "mean_difference": -0.025, "mean_absolute_difference_as_percent_of_the_mean_size": 2.1, "mean_absolute_difference_in_changes_between_members_as_percent_of_their_mean_size": 3.8}}}, {"quantity": "shift from the substrate's own line, of a surface atom that the species has changed, in eV", "methods_and_checks": ["Plane-wave PAW DFT in VASP 6.6.1, as the difference of total energies with and without a core hole, corrected on a surface for the hole's periodic images. Each functional takes the same structure, which r²SCAN+rVV10 in our DFT code relaxed, mostly from a learned potential's proposal. Each element's binding energies are tied to one measured line, so the functionals' agreement on their size shows little, and it's their changes between members that test them. The runs have a frozen core, and on our test molecules r²SCAN's 2p shifts of Al, Si, P and S were on average 6 to 7% larger than all-electron PySCF's, by up to 0.6 eV, and some metals' were off by as large a share or more. A small shift whose initial- and final-state parts nearly cancel can be off by a larger one. A member with unlike atoms of an element gives the sort that its note names. Unless the quantity names an element, that atom can be of another element from one member to the next, as the one that binds comes first. Outside metals each face has its own zero, its vacuum level, so a change of binding energy between faces includes that of their potentials, and spectra wouldn't show it as it stands. Members can differ in their site and coverage, and their own records have the known errors."], "members": [{"member": "bare AlN(10-10)", "note": "2p3/2 of surface Al bonded to 3 N, and to O of the species; its sort is unchecked against measurements", "r²SCAN": 0.35, "HSE06": 0.37, "PBEsol": 0.32}, {"member": "bare GaN(10-10)", "note": "2p3/2 of surface Ga bonded to 3 N, and to O of the species; its sort is unchecked against measurements", "r²SCAN": 0.15, "HSE06": 0.19, "PBEsol": 0.13}], "agreement": {"margin": 0.1, "all methods": {"on_each_member's_sign": {"agree": 2, "disagree": 0}, "on_each_pair's_order": {"agree": 1, "disagree": 0}}, "HSE06 against r²SCAN": {"on_each_member's_sign": {"agree": 2, "disagree": 0}, "on_each_pair's_order": {"agree": 1, "disagree": 0}, "mean_difference": 0.03, "mean_absolute_difference_as_percent_of_the_mean_size": 12.0, "mean_absolute_difference_in_changes_between_members_as_percent_of_their_mean_size": 10.0}, "PBEsol against r²SCAN": {"on_each_member's_sign": {"agree": 2, "disagree": 0}, "on_each_pair's_order": {"agree": 1, "disagree": 0}, "mean_difference": -0.025, "mean_absolute_difference_as_percent_of_the_mean_size": 10.0, "mean_absolute_difference_in_changes_between_members_as_percent_of_their_mean_size": 5.0}}}]}